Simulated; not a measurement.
{"formula": "ZnNiCr4Se8", "space_group": "F-43m", "property": "magnetic ground state among collinear orders", "method": {"name": "r²SCAN", "program": "dft", "known_error": "On metals of V to Ni other than oxides and halides in our tests, it told rightly whether a magnet has a net moment or is an antiferromagnet in 82 of 96, made strong magnets' net moments 14% too large on average, and gave moments to 13 of 22 that have no magnetic order. Its competing phases and elements may have used one too. Put on one zero, their energies agreed within 0.13 meV per atom in nine of ten, but about one magnetic run in fifty ended in another state."}, "notes": ["The moments are spins alone, and a site's is that within a sphere whose radius is about 0.4 of its atom's shortest bond.", "A label such as Se1 counts that element's sites, in the structure's order.", "The polarisation is averaged over about 0.1 eV.", "r²SCAN can give a metal moments that are too large, or that the real one lacks, and can choose the wrong order."], "caution": "Some of these results are doubtful; see the notes after them.", "values": {"magnetic_order": "ferrimagnetic", "kind_of_order_is_decided_in_this_method": true, "net_moment_μB_per_formula_unit": 10.0, "magnetisation_T": 0.41, "site_moments_μB": {"Ni": -1.31, "Cr": 2.87, "Se1": [-0.12, -0.15], "Se2": -0.11}, "spin_polarisation_at_fermi_level_percent": 99, "whole_band_gap_of_the_insulating_spin_eV": 0.75, "list_of_orders": [{"order": "the ground state's order (spins opposed in none of the Cr–Cr pairs at 3.66 Å, none at 3.72 Å and all of the Cr–Ni pairs at 4.32 Å)", "energy_meV_per_magnetic_atom": 0}, {"order": "spins opposed in none of the Cr–Cr pairs at 3.66 Å, 2/3 at 3.72 Å and half of the Cr–Ni pairs at 4.32 Å", "energy_meV_per_magnetic_atom": 5.3}, {"order": "spins opposed in half of the Cr–Cr pairs at 3.66 Å, half at 3.72 Å and 3/4 of the Cr–Ni pairs at 4.32 Å", "energy_meV_per_magnetic_atom": 10.0}]}, "structure": {"cell": {"a": 10.467}, "sites": [["Zn", "4a", 0, 0, 0], ["Ni", "4c", 0.25, 0.25, 0.25], ["Cr", "16e", 0.6242, 0.6242, 0.6242], ["Se", "16e", 0.3822, 0.3822, 0.3822], ["Se", "16e", 0.8656, 0.8656, 0.8656]], "relaxed_in": "r²SCAN", "starting_structure": "a calculated one, made by putting other elements into a structure from the Materials Project or the Crystallography Open Database and relaxing it with the learned potential PET-OMat"}, "ground_state": {"method": "r²SCAN", "program": "dft", "energy_above_hull_meV_per_atom": 5}, "notes_on_the_results": {"notes": ["By their coarse meshes of k-points, the list's energies can be several meV off.", "Spins are parallel out to 3.72 Å, and opposed in all of the Cr–Ni pairs at 4.34 Å.", "This is the lowest state found from ten collinear starts. The list's distances and energies, per Ni or Cr atom, are from rougher runs with fewer k-points, on the structure to which parallel spins first relaxed. Some spins of a parallel start turned over by themselves, so there is no relaxed parallel state to compare with. The list leaves out further states, from +14.0 up.", "The state that parallel spins led to gains 28 meV per Ni or Cr atom by a distortion that changes the crystal's symmetry, to which an opposed order led.", "A distortion to a lower symmetry strains the crystal by up to 1.5% and shifts atoms by up to 0.07 Å, which is averaged out in the structure that is given. Before that averaging, half of Cr has 6 Se at 2.52 to 2.56 Å and half has 6 Se (2 at 2.52 and 4 at 2.53 Å); Ni has 4 Se (2 at 2.39 and 2 at 2.41 Å).", "It is a half-metal, with its gap in the minority spin.", "The ground state's bands, in r²SCAN, touch or overlap only slightly, and that functional can close a real gap."]}}